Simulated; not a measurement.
{"formula": "SrCa4Sn15", "space_group": "P4/mmm", "property": "Bader charges", "method": {"name": "r²SCAN, with Bader's analysis of the density", "program": "our DFT code", "known_error": "In our tests on over 100 crystals, our DFT code's and VASP's mean charges of an element differed by 0.01 e in the median, and by about 0.3 e at most, in perchlorates, where our DFT code's match a calculation with all the electrons."}, "notes": ["A Bader charge is not an oxidation state: in a salt it's usually smaller, and in an alloy it also counts how the atoms share the space.", "Our own script averages the atoms' charges, and gives any maximum of the density on a bond between two like atoms of a non-metal or metalloid to those atoms.", "Electrons between the atoms, as in an electride, count as an atom's unless the density has a maximum there.", "The values leave out spin–orbit coupling.", "The remaining notes are on the crystal's structure and ground state.", "r²SCAN puts grey tin, the reference for Sn, about 0.1 eV per atom too far below white tin, the metal (against the real difference in Mehl et al., arXiv:2010.07168). So a metal's formation energy can be about 0.1 eV too high for each Sn atom, as our fit to measured intermetallics also finds, with a wide scatter. That changes its energy above the hull only where elemental Sn is a competing phase."], "values": {"mean_charges_e": {"Sr": 1.28, "Ca": 1.33, "Sn": -0.44}, "mean_basin_volumes_Å3": {"Sr": 18.6, "Ca": 14.4, "Sn": 30.8}}, "structure": {"cell": {"a": 4.76, "c": 23.787}, "sites": [["Sr", "1a", 0, 0, 0], ["Ca", "2g", 0, 0, 0.2025], ["Ca", "2g", 0, 0, 0.4008], ["Sn", "1c", 0.5, 0.5, 0], ["Sn", "2e", 0, 0.5, 0.5], ["Sn", "2h", 0.5, 0.5, 0.2026], ["Sn", "2h", 0.5, 0.5, 0.401], ["Sn", "4i", 0, 0.5, 0.1037], ["Sn", "4i", 0, 0.5, 0.3018]], "relaxed_in": "r²SCAN", "starting_structure": "a calculated one from the Alexandria database"}, "ground_state": {"method": "r²SCAN", "program": "our DFT code", "energy_above_hull_meV_per_atom": 60, "magnetic_order": "none"}, "run_times": {"this_property": ["Our DFT code, r²SCAN single point with Bader charges (20 atoms, 392 k-points): 38 s on 16 vCPUs (AMD EPYC)."]}}